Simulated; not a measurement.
{"formula": "CrNi7", "space_group": "P4/mmm", "property": "plasma frequency and Fermi velocity", "method": {"name": "r²SCAN", "program": "The DFT code and BoltzTraP2 26.3.1", "known_error": "In our tests on 28 metals, its plasma frequencies missed the measured ones by 13% in the median and were mostly too high, most of all in the magnets Fe and FeSn, at 1.7 and 2.6 times the measured."}, "notes": ["BoltzTraP2 interpolated the bands from 1421 irreducible k-points. The sums over the Fermi surface are at 300 K, without spin–orbit coupling. The plasma frequency is Drude's, unscreened. All electrons are taken to have one mean free path λ, which isn't calculated. Correlations that make electrons heavier are left out.", "These are the figures of the magnetic order that is given, and can change much with that order.", "The remaining notes are on the crystal's structure and ground state.", "r²SCAN puts the magnetic metals Cr, Fe and Co too low in energy beside many of their compounds, so one that has been made can seem unstable, most of all where that element is among its competing phases.", "r²SCAN can give a metal moments that are too large, or that the real one lacks, and can choose the wrong order."], "values": {"plasma_frequency_eV": 4.45, "rms_fermi_velocity_1e5_m_per_s": 2.4, "resistivity_times_mean_free_path_1e-16_ohm_m2": 7.55, "lowest_plasma_frequency_eV": 4.36, "highest_plasma_frequency_eV": 4.49, "resistivity_times_mean_free_path_along_best_axis_1e-16_ohm_m2": 7.51, "resistivity_times_mean_free_path_along_worst_axis_1e-16_ohm_m2": 7.63, "spin_polarisation_of_current_percent": -10}, "structure": {"cell": {"a": 4.968, "c": 3.489}, "sites": [["Cr", "1a", 0, 0, 0], ["Ni", "1c", 0.5, 0.5, 0], ["Ni", "2f", 0, 0.5, 0], ["Ni", "4k", 0.252, 0.252, 0.5]], "relaxed_in": "r²SCAN", "starting_structure": "a calculated one, made by putting other elements into a structure from the Materials Project or the Crystallography Open Database and relaxing it with the learned potential PET-OMat"}, "ground_state": {"method": "r²SCAN", "program": "dft", "energy_above_hull_meV_per_atom": 38, "magnetic_order": "ferrimagnetic"}, "notes_on_the_results": {"notes": ["The plasma frequency is 4.49 eV in the ab plane and 4.36 along c, with a root mean square of 4.45.", "The resistivity times λ is 7.51 × 10⁻¹⁶ Ω m² in the ab plane and 7.63 along c, with a harmonic mean of 7.55.", "The mean plasma frequency is 2.98 eV for the majority spin and 3.30 eV for the minority spin, which add in squares. In these sums the two spins have 0.16 and 1.24 states per eV and atom, with root-mean-square velocities of 4.70 and 1.90 × 10⁵ m/s. With one relaxation time, the current's spin polarisation is 10%, in favour of the minority spin."]}, "run_times": {"this_property": ["r²SCAN single point with band energies, 11 runs (8 atoms, 980 k-points, spin-polarised): from 9 s (bands at 100 k-points) to 24 s (bands at 320 k-points) on 16 vCPUs (AMD EPYC), summing to 3.4 min.", "BoltzTraP2, band interpolation and Boltzmann transport, 4 runs (8 atoms): from 12 s (22 bands, 231 irreducible k-points) to 33 s (22 bands, 1,421 irreducible k-points) on 4 vCPUs (AMD EPYC), summing to 83 s.", "Together these used 59 vCPU-minutes."]}}